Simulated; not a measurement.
{"formula": "La3Se4", "space_group": "I-43d", "property": "relaxed structure and ground state", "method": {"name": "BLYP", "program": "dft", "in_general": "The crystal is relaxed with density functional theory in a plane-wave PAW code, using BLYP, a GGA functional, with spin. DFT starts from a learned potential's guess (PET-MAD or PET-OMat) where that lies near the starting structure, and from the starting structure too where the guess goes far. A few collinear magnetic orders are tried wherever a moment survives, and the relaxation keeps the starting symmetry unless such an order lowers it. All this is at 0 K, for perfectly ordered crystals, without zero-point energy, spin–orbit coupling, a Hubbard U or long-range dispersion forces."}, "values": {"volume_Å3_per_atom": 28.82, "density_g_per_cm3": 6.03, "formation_energy_eV_per_atom": -2.014, "band_gap_eV": 0.0, "magnetic_order": "none"}, "structure": {"cell": {"a": 9.31}, "sites": [["La", "12a", 0.375, 0, 0.25], ["Se", "16c", 0.0723, 0.0723, 0.0723]], "relaxed_in": "BLYP", "starting_structure": "a measured one from the Crystallography Open Database", "before_relaxation": {"space_group": "I-43d", "cell": {"a": 9.06}, "sites": [["La", "12a", 0.375, 0, 0.25], ["Se", "16c", 0.075, 0.075, 0.075]]}}, "measured": ["Measured at an unlisted temperature: a = 9.060 Å (Solid Compound of Transition Elements, Int. Conference Stuttgart 1979, page 114, 1973; COD 1537932). The relaxed volume is 8.5% larger. In the measured cell, the relaxed fractional coordinates put every atom within 0.05 Å of its measured place."], "notes_on_the_results": {"notes": ["Relaxed La₃Se₄: space group I-43d, 14 atoms in the primitive cell, 28.82 Å³ per atom, 6.03 g/cm³", "Neighbours: La has 8 Se (4 at 3.11 and 4 at 3.34 Å). Se has 6 La (3 at 3.11 and 3 at 3.34 Å).", "Formation energy: −2.014 eV per atom, from double hcp La (space group P6_3/mmc) and trigonal Se (space group P3_121).", "Magnetism: no moments. No lower state came from starting with parallel or opposed spins.", "Band gap (BLYP): none, so it is a metal. The density of states at the Fermi level, averaged over about 0.1 eV, is 1.24 per eV per atom."]}, "run_times": {"this_calculation": ["BLYP single point, 9 runs (14 atoms): from 12 s (5×5×5 k-mesh, light settings) to 49 s (5×5×5 k-mesh, spin-polarised, light settings) on 4 vCPUs, summing to 3.4 min.", "BLYP single point, 3 runs (spin-polarised, light settings): from 42 s (28 atoms, 64 k-points) to 66 s (28 atoms, 54 k-points) on 16 vCPUs (AMD EPYC), summing to 2.6 min.", "BLYP relaxation (14 atoms, 5×5×5 k-mesh, 5 steps): 40 s on 4 vCPUs (Intel Xeon).", "BLYP single point with band energies (14 atoms, 5×5×5 k-mesh, bands at 29 k-points): 31 s on 4 vCPUs (Intel Xeon).", "Together these used 59 vCPU-minutes."]}}